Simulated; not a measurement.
{"formula": "MoRh2Pt", "space_group": "Amm2", "property": "plasma frequency and Fermi velocity", "method": {"name": "r²SCAN", "program": "The DFT code and BoltzTraP2 26.3.1", "known_error": "In our tests on 28 metals, its plasma frequencies missed the measured ones by 13% in the median and were mostly too high, most of all in the magnets Fe and FeSn, at 1.7 and 2.6 times the measured."}, "notes": ["BoltzTraP2 interpolated the bands from 5556 irreducible k-points. The sums over the Fermi surface are at 300 K, without spin–orbit coupling. The plasma frequency is Drude's, unscreened. All electrons are taken to have one mean free path λ, which isn't calculated. Correlations that make electrons heavier are left out."], "values": {"plasma_frequency_eV": 3.39, "rms_fermi_velocity_1e5_m_per_s": 2.73, "resistivity_times_mean_free_path_1e-16_ohm_m2": 13.2, "lowest_plasma_frequency_eV": 3.08, "highest_plasma_frequency_eV": 3.59, "resistivity_times_mean_free_path_along_best_axis_1e-16_ohm_m2": 12.1, "resistivity_times_mean_free_path_along_worst_axis_1e-16_ohm_m2": 14.5}, "structure": {"cell": {"a": 4.39, "b": 5.489, "c": 9.567}, "sites": [["Mo", "2a", 0, 0, 0], ["Mo", "2b", 0.5, 0, 0.3394], ["Rh", "2a", 0, 0, 0.5008], ["Rh", "2b", 0.5, 0, 0.8382], ["Rh", "4d", 0, 0.25, 0.2566], ["Pt", "4e", 0.5, 0.2481, 0.0888]], "relaxed_in": "r²SCAN", "starting_structure": "a calculated one from the Open Quantum Materials Database"}, "ground_state": {"method": "r²SCAN", "program": "dft", "energy_above_hull_meV_per_atom": 29, "magnetic_order": "none"}, "notes_on_the_results": {"notes": ["The plasma frequency is 3.59 eV along b, 3.46 along c and 3.08 along a, with a root mean square of 3.39. On their own k-mesh, these sums have 0.85 states per eV and atom at the Fermi level.", "The resistivity times λ is 12.1 × 10⁻¹⁶ Ω m² along b, 13.2 along c and 14.5 along a, with a harmonic mean of 13.2."]}, "run_times": {"this_property": ["r²SCAN single point with band energies (8 atoms, 360 k-points, bands at 120 k-points): 39 s on 4 vCPUs (Intel Xeon).", "r²SCAN single point with band energies, 13 runs (8 atoms, 360 k-points): from 19 s (bands at 295 k-points) to 46 s (bands at 806 k-points) on 16 vCPUs (Intel Xeon), summing to 7.2 min.", "BoltzTraP2, band interpolation and Boltzmann transport, 4 runs (8 atoms, 10 bands): from 5 s (120 irreducible k-points) to 24 s (2,024 irreducible k-points) on 4 vCPUs (AMD EPYC), summing to 43 s.", "BoltzTraP2, band interpolation and Boltzmann transport (8 atoms, 10 bands, 5,556 irreducible k-points): 92 s on 32 vCPUs (Intel Xeon).", "Together these used 2.8 vCPU-hours."]}}